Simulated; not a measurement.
{"formula": "AlBS3", "space_group": "Cmc2_1", "property": "one free layer's structure and bands, and the energy to peel it off the crystal", "method": {"name": "r²SCAN+rVV10, with HSE06 for the gap that is marked so", "program": "dft", "known_error": "In our tests its exfoliation energies lay within the wide scatter of measurements for three crystals and 35% under the one measurement for a fourth, the gaps of 11 monolayers were on average a fifth narrower than tunnelling spectra give on a substrate (which itself narrows them), and the ionisation energies of three dichalcogenides were within 0.15 eV of the usual values on a substrate, so that with the narrow gaps their affinities came out 0.4 to 0.6 eV too large, while wide-gap BN's ionisation energy was 1.5 eV too small. Those tests were all without HSE06."}, "notes": ["The layer's values leave out spin–orbit coupling.", "The shortest contact between the crystal's layers is S–S.", "The layer was relaxed with about 14 Å of vacuum between its images, keeping its symmetry, and wasn't tested for distortions or unstable vibrations. Its cell is converged to about 0.3% by its stress, with any steps made between relaxations in fixed cells.", "The space group and the ground state are the bulk crystal's, as are the sizes of the errors in the later notes, though their warnings about the method hold for the layer too.", "The remaining notes are on the crystal's structure and ground state.", "The gap in r²SCAN+rVV10 is typically 20 to 30% too narrow, by our tests."], "caution": "Some of these results are doubtful; see the notes after them.", "values": {"exfoliation_energy_meV_per_Å2": 17.7, "exfoliation_energy_meV_per_atom": 32, "layer_band_gap_eV": 2.6, "layer_gap_is_direct": true, "layer_valence_top_at": "Γ", "layer_conduction_bottom_at": "Γ", "layer_band_gap_hse06_eV": 3.26, "layer_ionisation_energy_eV": 6.71, "layer_electron_affinity_eV": 4.11, "layer_magnetic_order": "none", "layer_thickness_between_outermost_nuclei_Å": 6.49, "layer_strain_when_freed_percent": 0.0, "layer_spacing_in_the_crystal_Å": 9.22, "shortest_contact_between_layers_Å": 3.8}, "structure": {"free_layer": {"layer_group_in_its_standard_setting": "pm2_1n", "cell": {"a": 3.3, "b": 5.489, "gamma": 90.0}, "columns": ["element", "x", "y", "height_Å"], "atoms": [["Al", 0.5, 0.5298, -1.481], ["Al", 0.0, 0.0298, 1.481], ["B", 0.0, 0.9701, -2.359], ["B", 0.5, 0.4701, 2.359], ["S", 0.5, 0.834, -3.246], ["S", 0.0, 0.3104, -2.548], ["S", 0.0, 0.8074, -0.612], ["S", 0.5, 0.3074, 0.612], ["S", 0.5, 0.8104, 2.548], ["S", 0.0, 0.334, 3.246]], "relaxed_in": "r²SCAN+rVV10"}, "bulk_crystal": {"cell": {"a": 3.3, "b": 18.433, "c": 5.489}, "sites": [["Al", "4a", 0, 0.1697, 0], ["B", "4a", 0, 0.3781, 0.0597], ["S", "4a", 0, 0.0739, 0.6961], ["S", "4a", 0, 0.2833, 0.2223], ["S", "4a", 0, 0.388, 0.7194]], "relaxed_in": "r²SCAN+rVV10", "starting_structure": "a calculated one from the Alexandria database"}}, "ground_state": {"method": "r²SCAN+rVV10", "program": "dft", "energy_above_hull_meV_per_atom": 38, "magnetic_order": "none"}, "notes_on_the_results": {"notes": ["Where the edges lie is less sure than the gap, since other valleys may come close.", "In HSE06, by the DFT code, at the same positions and without spin–orbit coupling, the layer's gap is 3.26 eV, direct or nearly so. The crystal's gap in HSE06 is 3.21 eV."]}, "run_times": {"this_property": ["r²SCAN+rVV10 single point, 8 runs (10 atoms): from 8 s (105 k-points) to 16 s (35 k-points, cell with vacuum) on 4 vCPUs (AMD EPYC), summing to 91 s.", "r²SCAN+rVV10 relaxation in a fixed cell, 3 runs (10 atoms, 35 k-points, cell with vacuum): from 11 s to 14 s (both of those: 4 steps) on 4 vCPUs (AMD EPYC), summing to 38 s.", "r²SCAN+rVV10 single point with band energies (10 atoms, 35 k-points, bands at 54 k-points, cell with vacuum): 10 s on 16 vCPUs (AMD EPYC).", "r²SCAN+rVV10 single point with band energies (10 atoms, 35 k-points, bands at 9 k-points, cell with vacuum): 18 s on 4 vCPUs (AMD EPYC).", "HSE06 single point with band energies, 2 runs (10 atoms, bands at 1 k-point): 10 s (30 k-points) and 25 s (100 k-points) on 16 vCPUs (AMD EPYC).", "Together these used 22 vCPU-minutes."]}}